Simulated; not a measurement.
{"formula": "C18H6Mg3O12", "space_group": "R-3", "property": "effective masses", "method": {"name": "r²SCAN+rVV10 without spin–orbit coupling or phonons, as the bare bands' conductivity masses, averaged over each edge's carriers at 300 K", "program": "The DFT code and BoltzTraP2 26.3.1"}, "notes": ["A carrier's mass is the harmonic mean over directions.", "The distance to the next band is the least at one k-point, among the states within 0.1 eV of the edge.", "Coordinates of k are in the reciprocal axes of the conventional cell.", "The remaining notes are on the crystal's structure and ground state.", "The gap in r²SCAN+rVV10 is typically 20 to 30% too narrow, by our tests."], "caution": "Some of these results are doubtful; see the notes after them.", "structure": {"cell": {"a": 8.488, "c": 17.841}, "sites": [["Mg", "3a", 0, 0, 0], ["Mg", "6c", 0, 0, 0.1619], ["H", "18f", 0.0038, 0.2934, 0.41], ["C", "18f", 0.0017, 0.1649, 0.4059], ["C", "18f", 0.0022, 0.1653, 0.5938], ["C", "18f", 0.0021, 0.3294, 0.9123], ["O", "18f", 0.0024, 0.2, 0.2197], ["O", "18f", 0.0034, 0.1815, 0.9233]], "relaxed_in": "r²SCAN+rVV10", "starting_structure": "a measured one from the Crystallography Open Database"}, "values": {"electron_mass_mₑ": 4.8, "electron_masses_by_direction_mₑ": {"in the ab plane": 4.1, "along c": 7.4}, "electron_density_of_states_mass_mₑ": 11, "effective_density_of_conduction_states_at_300_K_per_cm3": 9.7e+20, "conduction_bottom_at": "zone-boundary point k = (0.5, 0, 0.5)", "distance_to_the_next_conduction_band_eV": 0.01, "hole_mass_mₑ": 11, "hole_masses_by_direction_mₑ": {"in the ab plane": 13, "along c": 8.3}, "hole_density_of_states_mass_mₑ": 13, "effective_density_of_valence_states_at_300_K_per_cm3": 1.1e+21, "valence_top_at": "zone-boundary point k = (0, 0.5, 1)", "distance_to_the_next_valence_band_eV": 0.0}, "ground_state": {"method": "r²SCAN+rVV10", "program": "dft", "energy_above_hull_meV_per_atom": 174, "magnetic_order": "none"}, "notes_on_the_results": {"notes": ["A check of the slopes at some points suggests that the interpolation makes the holes about 9% too heavy.", "The remaining notes are on the crystal's structure and ground state.", "The crystal's relaxation began in space group P-1 with 39 atoms in the primitive cell, and ended within 0.03 Å of the higher symmetry of space group R-3."], "on_the_method": {"known_error": "We have no test on bands as narrow as its electrons' and holes', whose masses depend strongly on the functional, and whose real carriers often hop as small polarons."}}, "run_times": {"this_property": ["r²SCAN+rVV10 single point with band energies, 6 runs (39 atoms, 3×3×3 k-mesh): from 7 s (bands at 1 k-point) to 37 s (bands at 320 k-points) on 16 vCPUs (AMD EPYC), summing to 2.4 min.", "BoltzTraP2, band interpolation and Boltzmann transport (39 atoms, 10 bands, 615 irreducible k-points): 6 s on 4 vCPUs (Intel Xeon).", "Together these used 39 vCPU-minutes."]}}